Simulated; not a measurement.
{"step": "AlI3* → AlI2* + I*", "covered_by": "Cl*, 14 in the cell, or 10.0 a nm²", "face": "Al₃Ti(110)", "about": "Part of a network of reactions for the thermal atomic layer deposition of Al3Ti on itself. The slab was cut from the crystal at rev-vdW-DF2's lattice (a = 3.833, c = 8.610 Å), and is 8.1 Å thick, with its lowest 57% of atoms held and Al outermost. In rev-vdW-DF2 it had the lowest surface energy of 23 endings of 9 low-index faces that aren't polar, each in its smallest cell, at chemical potentials midway between those of the film's equilibria with its two neighbouring solids. In rev-vdW-DF2's tests of this slab with Cl, CO and an adatom, a finer k-mesh than the energies' moved an energy of adsorption by up to 0.03 eV (1.9%), a wider cell (where the site was the same) by 0.007 eV (0.5%), and more held layers by 0.07 eV (4.5%), where the percentages are of those energies' mean size.", "method": "Plane-wave PAW DFT in our DFT code. rev-vdW-DF2 made the structures and vibrations, from starts that learned potentials proposed, and r²SCAN+rVV10, optB88-vdW and RPBE are single points on those structures. optB88-vdW is close kin to rev-vdW-DF2, so their agreement shows little. RPBE has no dispersion, so it binds large fragments too weakly, to the slab and to each other. A star marks what is adsorbed. Energies are electronic, with no zero-point energy unless they say so. PET-MAD ran with D3 dispersion. The slab is Al66Ti18, with its lowest 48 atoms held, in a cell of 1.40 nm² by 27.5 Å, with a dipole correction. Its k-mesh is 2×2 shifted for structures and 3×3 shifted for energies, which are extrapolated from a Gaussian smearing of 0.2 eV. Each energy had a search for lower electronic states. rev-vdW-DF2's also tested for a magnet, and the other methods have spin only where it found one. In a bond or a structure the slab's atoms are marked (s) and the layer's (l), and z is from the slab's highest atom under the layer alone. Atoms count as bonded within 1.22 times the sum of their covalent radii plus 0.1 Å, and hollows of different stacking aren't told apart. Wavenumbers are with the slab held still, so by the reduced mass the stretch of a bond to one of its atoms is too low, by up to about half where that atom is much the lighter. The layer is held still too, so the stretch of a heavy atom's bond to one of its light atoms can be several times too low. The layer's copies are spectators, and whatever the equation names is added to them. Every structure has that same count, which stay whole on the slab but are arranged anew, and its energy is taken against the layer alone, as its own search arranged it, which needn't be the lowest way. What is added can squeeze the spectators into the rest of a small cell, which can cost more than on a wide face at this coverage. Only a metal atom that is added, bare or in a complex, may bond to spectators, and not if one of its ligands is their like. Any other bond to one counts as another species, and so as another step. Whether such a layer would form, or last at a process's temperature, isn't tested here. Each reactant and product is at its lowest found, in a cell of its own with the whole layer. But AlI3* was sought by landing the free molecule, so a lower form may lie behind a barrier. A path may pass through such a form, and the values still count from the given one.", "the_layer_alone_in_rev-vdW-DF2": {"copies_by_their_bonds": {"Cl to 2 Al": 10, "Cl to 2 Al and 1 Ti": 4}, "it_rebuilds_the_face": "It moves atoms of the slab by up to about 1.5 Å."}, "search": "The learned potential PET-MAD began 18 scans and 40 guesses with the bonds half made, tried tops in 64 further arrangements of the spectators, and refined the lowest. DFT tried 3 of its lowest paths, and a lower one may exist. Moves between sites, of the spectators too, are taken to be faster than the step.", "known_errors": ["Against 15 barriers of small molecules on Ru, Rh, Ir and NiAl, derived from measurements (three are those of functionals that match molecular beams, one of them RPBE), the mean absolute error was 0.41 eV (46% of the mean size) in rev-vdW-DF2, 0.50 (55%) in r²SCAN+rVV10, 0.35 (39%) in optB88-vdW and 0.16 (18%) in RPBE. On average rev-vdW-DF2 put the 7 from the gas 0.56 eV (77%) too low, the 5 splittings on the surface 0.29 eV (31%) too low and the 3 recombinations 0.28 eV (22%) too high. In rev-vdW-DF2, 29 differences between them of over 0.2 eV (0.87 on average) were 58% off, and 86% had the right sign. So rev-vdW-DF2 missed our pass mark (0.2 eV and 25%, with differences under 50% off and 85% right in sign). RPBE met it. Trends between faces are barely tested. No measured case had a halogen, a precursor or a large ligand, or was on Mo or a silicide.", "In all 26 whole reactions that were checked against tabulated enthalpies (of metal halides, carbonyls and RuO₄), all four methods put the way from the gaseous precursor to the film too far uphill, by a mean 1.6 to 1.9 eV a molecule (47% to 57% of the mean size). Their spread doesn't show this error, and how it's shared among the steps is unknown.", "That check is of clean faces. Among spectators only two values were checked, water's binding among O on Ru and CO's barrier to burning among O on Rh (with 0.44 of a layer, against the measured 0.5), and the mean absolute error was 0.18 eV (20% of the mean size) in rev-vdW-DF2, 0.33 (37%) in r²SCAN+rVV10, 0.18 (21%) in optB88-vdW and 0.27 (30%) in RPBE. These are too few for a pass.", "A lower arrangement may exist. A fragment that is no step's reactant has seldom had such a start.", "Of 161 random states and tops on covered faces, a search twice as long from another seed found one lower by over 0.1 eV for 29 (18%), by 1.12 eV at most, and only a higher one for 25. It found one for 1 of the 2 that had none.", "In 14 random cases with no spin in the narrower cells, VASP's r²SCAN+rVV10 gave the saddles' heights over their two ends within 0.008 eV of this program's on average (1.0% of their mean size), and 0.04 eV at worst."], "outcome": "The top is a saddle that was converged on DFT's forces, with a negative curvature along its mode. DFT relaxations from its two sides gave the structures before and after it. Those could stop at 0.05 eV/Å, so either may be a shelf and no true minimum.", "top_above_the_reactants_eV": {"covered": {"rev-vdW-DF2": 1.37, "r²SCAN+rVV10": 1.42, "optB88-vdW": 1.34, "RPBE": 1.4, "range": "0.08 eV, 6% of their mean size (0.08 eV without RPBE)"}, "clean": {"rev-vdW-DF2": 0.01, "r²SCAN+rVV10": 0.0, "optB88-vdW": 0.0, "RPBE": 0.0}}, "top_above_the_free_molecule_eV": {"covered": {"rev-vdW-DF2": 0.48, "r²SCAN+rVV10": 0.46, "optB88-vdW": 0.26, "RPBE": 1.61, "range": "1.35 eV, 192% of their mean size (0.22 eV without RPBE)", "signs": "agree"}, "clean": {"rev-vdW-DF2": -2.43, "r²SCAN+rVV10": -2.47, "optB88-vdW": -2.37, "RPBE": -1.35}}, "rise_of_the_top_from_the_clean_face_eV": {"rev-vdW-DF2": 2.91, "r²SCAN+rVV10": 2.93, "optB88-vdW": 2.63, "RPBE": 2.96, "range": "0.33 eV, 12% of their mean size (0.30 eV without RPBE)", "signs": "agree"}, "rates": {"about": "By transition-state theory, at kT/h over the highest in free energy of the top and the two sides, with no tunnelling, diffusion or count of equivalent paths. Where two fragments meet, a constant is per site, and is to be multiplied by both coverages. The adsorbate's atoms vibrate harmonically on a rigid slab, with imaginary modes and those under 50 cm⁻¹ raised to that, which understates the entropy of what is loosely bound. They leave out the layer's own vibrations and the entropy of its arrangements. The products apart have no energy here, so no rise to them is counted.", "°C": [200, 300, 400], "forward": {"rev-vdW-DF2_zero_point_change_to_the_top_eV": -0.01, "rev-vdW-DF2_prefactor_over_the_top_at_300_°C_per_s": "3.1e+12", "log10_rate_constant_per_s": {"rev-vdW-DF2": [-2.1, 0.5, 2.3], "r²SCAN+rVV10": [-2.6, 0.1, 1.9], "optB88-vdW": [-1.7, 0.8, 2.5], "RPBE": [-2.3, 0.3, 2.1], "range": [0.9, 0.7, 0.6], "range_without_RPBE": [0.9, 0.7, 0.6]}}, "from_the_gas": {"about": "Of an ideal gas that is trapped at every collision, and then either leaves or takes this step, on 15 sites a nm². It assumes a free way to where the path begins, which may be a ready hole in the layer, so the real chance may be orders of magnitude lower.", "collisions_per_site_and_s_at_10_Pa": [4000.0, 3600.0, 3400.0], "log10_chance_per_collision_if_the_way_in_is_free": {"rev-vdW-DF2": [-10.6, -9.5, -8.7], "r²SCAN+rVV10": [-10.3, -9.3, -8.5], "optB88-vdW": [-8.2, -7.5, -7.0], "RPBE": [-22.6, -19.4, -17.1], "range": [14.4, 11.9, 10.1], "range_without_RPBE": [2.4, 2.0, 1.7]}}}, "in_rev-vdW-DF2": {"apart": {"AlI3*": "it lies clear of the slab; Al to a spectator's Cl"}, "along_the_path": {"before": {"eV_against_the_top_on_the_structures_mesh": -1.31, "parting_Al1–I3_Å": 2.52, "bonded": "it lies clear of the slab; Al to a spectator's Cl"}, "top": {"eV_against_the_top_on_the_structures_mesh": 0.0, "parting_Al1–I3_Å": 3.86, "bonded": "it lies clear of the slab; Al to a spectator's Cl (×2)"}, "after": {"eV_against_the_top_on_the_structures_mesh": -0.02, "parting_Al1–I3_Å": 4.74, "bonded": "it lies clear of the slab; Al to a spectator's Cl (×2)"}}, "at_the_top": {"bonds_to_the_slab_Å": "none, and the nearest contact is 4.24 Å", "own_bonds_Å": {"Al1–I2": 2.48, "Al1–I4": 2.48}, "bader_charge_e": 0.51, "bader_charges_e": {"Al1": 2.18, "I2": -0.66, "I3": -0.35, "I4": -0.66}, "work_function_eV": {"the_layer_alone": 5.12, "with_it": 5.97}, "moment_of_the_cell_μB": 0.33, "wavenumbers_cm-1": "23i 15 25 35 38 41 44 61 103 158 358 415", "to_the_nearest_spectators_Å": ["Al1–Cl(l) 2.20", "Al1–Cl(l) 2.44", "I3–Cl(l) 3.51"], "structure_Å": "Al1 0.00 0.00 3.16; I2 -2.10 0.00 4.49; I3 -0.17 3.84 3.54; I4 2.34 0.05 3.98; Cl(l) -0.22 0.93 1.18; Cl(l) -0.23 -2.22 2.17; Cl(l) 2.21 3.30 1.01"}}, "notes": ["AlI3* is bound differently on the clean face (Al to 4 Al and 1 Ti; I to 1 Al (×3)), so the two faces' values are of unlike states.", "The two faces' tops are bound in unlike ways, so their difference includes a change of path.", "In RPBE the reactant lies above the free molecule at this structure, so barriers and rates from that state mean little there."], "doubts": ["Some of these results are doubtful; see the notes after them."], "notes_on_the_results": {"doubts": ["AlI3*, with the layer, moves an atom of the slab by about 1.57 Å, so it doesn't simply lie on the face as that was cut.", "In rev-vdW-DF2 1 of 4 starts of AlI3* on the clean face didn't stay as they were. The lowest of those became AlI2* + I*, 0.07 eV below the given state, which may be short-lived.", "On PET-MAD 12 of 112 starts of AlI3* on the clean face broke up, so it may split as it lands. Its state is only the lowest that stayed whole.", "The top, with the layer, moves an atom of the slab by about 1.62 Å, so it doesn't simply lie on the face as that was cut.", "The top has a moment in r²SCAN+rVV10 that differs from rev-vdW-DF2's by over 2 μB, so that energy may include the slab's own magnetism."]}, "run_times": ["a search for a fragment's layers with the learned potential PET-MAD (108 atoms): 3,457 s on 16 vCPUs (AMD EPYC).", "anneals by molecular dynamics, and relaxations with a learned potential, and not DFT (98 atoms): 117 s on one shared H100.", "relaxations with a learned potential, and not DFT (98 atoms): 2 s on one shared H100.", "rev-vdW-DF2 relaxation of a slab in our DFT code, 2 runs (98 atoms): 88 to 114 s each on 16 vCPUs (AMD EPYC).", "rev-vdW-DF2 single point on a slab in our DFT code, with a search for lower electronic states, 4 runs (98 to 102 atoms): 44 to 739 s each on 16 vCPUs (AMD EPYC, Intel Xeon).", "a search for a fragment's poses with the learned potential PET-MAD (88 atoms): 531 s on 16 vCPUs (AMD EPYC).", "a search for a step's saddles with the learned potential PET-MAD, 2 runs (88 to 102 atoms): 859 to 3,063 s each on 16 vCPUs (AMD EPYC, Intel Xeon).", "a search for a fragment's poses among spectators with the learned potential PET-MAD (102 atoms): 1,161 s on 16 vCPUs (AMD EPYC).", "rev-vdW-DF2 search for a saddle and its ends in our DFT code, with the learned potential PET-MAD choosing the steps (102 atoms): 561 s on 16 vCPUs (AMD EPYC).", "r²SCAN+rVV10 single point on a slab in our DFT code, with a search for lower electronic states (98 atoms): 136 s on 16 vCPUs (AMD EPYC).", "optB88-vdW single point on a slab in our DFT code, with a search for lower electronic states (98 atoms): 65 s on 16 vCPUs (Intel Xeon).", "RPBE single point on a slab in our DFT code, with a search for lower electronic states (98 atoms): 48 s on 16 vCPUs (Intel Xeon).", "r²SCAN+rVV10 single point on a slab in our DFT code, with a search for lower electronic states (102 atoms): 1,039 s on 32 vCPUs (AMD EPYC).", "optB88-vdW single point on a slab in our DFT code, with a search for lower electronic states (102 atoms): 235 s on 32 vCPUs (AMD EPYC).", "RPBE single point on a slab in our DFT code, with a search for lower electronic states (102 atoms): 290 s on 32 vCPUs (Intel Xeon).", "rev-vdW-DF2 force constants of an adsorbate by finite differences in our DFT code (102 atoms): 345 s on 16 vCPUs (AMD EPYC)."]}